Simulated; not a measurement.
{"formula": "La3Au3Bi4", "space_group": "I-43d", "property": "point defect", "of": {"defect": "interstitial H"}, "method": {"name": "HSE06 supercell at one k-point, with the atoms held where r²SCAN+rVV10 left them after a search in PBEsol, and corrected for its size", "program": "VASP 6.6.1, with our DFT code for the band gap and the permittivities, our DFT code for the step to the valence-band top, and pydefect 0.10.1 for the correction", "known_error": "Hydrogen's levels were 0.09 eV from measured ones on average in eight semiconductors. Any check of this hybrid's levels against measurement, here or in the notes, used r²SCAN's step from the supercell's highest filled level to the valence-band top. None was repeated with the hybrid's own step, which is used here. That step is calculated in our DFT code, and is taken to be the same in VASP."}, "notes": ["Charges from +1 to −1 were calculated, in a supercell of 60 atoms whose images lie 10.3 Å apart. There, at one mean-value k-point, away from Γ, VASP relaxed eleven defect structures with PBEsol, and then, with r²SCAN+rVV10, the best at each charge that the defect held. A relaxation stops, often at its first step in the second functional, once it is predicted to gain under 4 meV more in the first or 8 meV in the second, and that gain is counted. One that runs out of steps may have up to 50 meV left. The size correction (after Kumagai and Oba) uses a static permittivity of 34.", "Only its likeliest places were calculated, so a lower one may have been missed. Only the nearest neighbours are listed, so longer bonds may be left out.", "The remaining notes are on the crystal's structure and ground state.", "The ground state's band edges weren't searched for again with spin–orbit coupling, so its gap with that may be too wide. The ground state's two gaps alone don't show whether spin–orbit coupling has inverted the bands.", "Without spin–orbit coupling, the gap in r²SCAN+rVV10 of a compound of Pb, Bi or Po can be far wider than the real one, as it is in PbTe and Bi₂Te₃.", "With spin–orbit coupling a gap in r²SCAN+rVV10 is usually too narrow, unless the bands are inverted, so it needn't be nearer the real one than the gap without."], "caution": "Some of these results are doubtful; see the notes after them.", "structure": {"cell": {"a": 10.334}, "sites": [["La", "12a", 0.375, 0, 0.25], ["Au", "12b", 0.875, 0, 0.25], ["Bi", "16c", 0.0874, 0.0874, 0.0874]], "relaxed_in": "r²SCAN+rVV10", "starting_structure": "a calculated one from the Materials Project"}, "values": {"host_band_gap_eV": 0.77, "stable_charges": [1, -1], "further_charges_may_be_stable": true, "transition_levels": [{"charges": "+1/-1", "above_valence_band_eV": 0.69, "below_conduction_band_eV": 0.09}]}, "ground_state": {"method": "r²SCAN+rVV10", "program": "our DFT code", "energy_above_hull_meV_per_atom": 0, "magnetic_order": "none"}, "notes_on_the_results": {"notes": ["VASP then ran HSE06 on three of the defect's structures and on the perfect cell, with the atoms held. Those are the states that were stable in r²SCAN or might become so, and the hybrid hasn't tested any other charge. The valence-band top is the perfect cell's highest level, moved by HSE06's own step from its k-point to the true top, and the gap of 0.8 eV is HSE06's by our DFT code. These values leave out spin–orbit coupling, which narrows the ground state's gap by 0.20 eV. The step from the perfect cell's highest filled level to the valence-band top is 0.16 eV, by two HSE06 runs in our DFT code on r²SCAN+rVV10's structures: the perfect supercell at its one k-point, and the crystal's own cell on a k-mesh. Having only one k-point shifts that level, usually downwards through the exact exchange, and counting the step from it cancels that error.", "As the Fermi level rises through the gap, the defect's charge goes from +1 to −1. (+1/−1) lies 0.69 eV above the valence-band top and 0.09 eV below the conduction-band bottom. It takes more than one electron at once, but there the charge 0 lies 0.08 eV higher by a hydrogen-like estimate, so near that a negative U isn't shown.", "Counting from the valence-band top, the study from r²SCAN+rVV10's energies, in the same gap, has (+1/−1) at 0.68 eV.", "At a charge of +1, it has 1 Bi at 1.97 Å. At a charge of −1, it has 2 La at 2.16 to 2.25 Å, 1 Au at 2.51 Å and 2 Bi at 2.52 to 2.56 Å.", "Much of the conduction-band bottom lies on La, whose 4f levels r²SCAN+rVV10 misplaces, so the defect's levels are less sure than usual.", "The level (+1/−1) lies so near the conduction-band bottom that the charge −1 may not be stable."]}, "run_times": {"this_property": ["Our DFT code, r²SCAN single point, 2 runs (20 atoms): 20 s (3×3×3 k-mesh) and 44 s (5×5×5 k-mesh) on 4 vCPUs (AMD EPYC).", "Our DFT code, r²SCAN single point with band energies, 2 runs (20 atoms, 4×4×4 k-mesh): 18 s (bands at 20 k-points) and 32 s (bands at 28 k-points) on 16 vCPUs (AMD EPYC).", "Our DFT code, r²SCAN single point with band energies (20 atoms, 4×4×4 k-mesh, bands at 12 k-points): 56 s on 4 vCPUs (AMD EPYC).", "Our DFT code, HSE06 single point with band energies (20 atoms, 3×3×3 k-mesh, bands at 3 k-points): 4.8 min on 16 vCPUs (AMD EPYC).", "Our DFT code, r²SCAN single point with band energies (20 atoms, 32 k-points, bands at 4 k-points): 32 s on 4 vCPUs (AMD EPYC).", "Our DFT code, r²SCAN DFPT Γ-point phonons, permittivity and Born charges with their ground state (20 atoms, 5×5×5 k-mesh, further k-points of its own for the field's response): 5.3 min on 16 vCPUs (AMD EPYC).", "pydefect, finite-size charge corrections, 13 runs: 2 to 3 s each on 4 vCPUs, summing to 28 s.", "Our DFT code, HSE06 single point of the perfect supercell for the step to the valence-band top (60 atoms, 1 k-point): 55 s on 16 vCPUs (Intel Xeon).", "Our DFT code, HSE06 single point with band edges for the step to the valence-band top (20 atoms, 64 k-points): 4.0 min on 16 vCPUs (Intel Xeon).", "Its runs, timed or not, include those on the perfect crystal, and the semilocal search for the defect's structures."]}}